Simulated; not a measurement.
{"reaction": "[In(H₂O)₆]³⁺ + C₂H₄O₇P₂⁴⁻ ⇌ [In(C₂H₅O₇P₂)(OH)(H₂O)₃]⁻ + 2 H₂O", "what": "Binding of C₂H₄O₇P₂⁴⁻, to give In(III) with 1 × 1-hydroxyethane-1,1-diphosphonate, at a net charge of −1", "ligand": {"name": "1-hydroxyethane-1,1-diphosphonate", "as_a_neutral_molecule": "C₂H₈O₇P₂", "SMILES_without_its_movable_protons,_and_with_its_donors_numbered": "[O-:1]P([O-:2])(=[O:3])C(C)([O-:7])P([O-:4])([O-:5])=[O:6]"}, "about": "An equilibrium in water at 25 °C and infinite dilution, of the sort that decides what wet etches, cleans and polishes dissolve and keep in solution. A complex here has one central atom, and is given in its lowest form found, with whatever number of bound waters that has. Ions and ligands are crossed to fill series, so many of these species would really precipitate, polymerise or react further, or form too slowly to be seen, and none of that is considered.", "series": ["Binding of C₂H₄O₇P₂⁴⁻, to give M(III) with 1 × 1-hydroxyethane-1,1-diphosphonate, at a net charge of −1", "Binding of L, with a charge of −4, to give In(III) with 1 × L, at a net charge of −1", "Binding of C₂H₄O₇P₂⁴⁻, to give In(III) with n × 1-hydroxyethane-1,1-diphosphonate, at a net charge of +3 − 4n"], "method": {"solvent": "There are two models of the water, both inside a continuum. The fuller one gives each solute 12 explicit outer waters, beyond any that are bound to its centre. The other has no outer waters. The continuum has no hydrogen bonds, and hydrates small or highly charged ions too weakly, so without outer waters a reaction that neutralises charge is often too favourable by many powers of ten.", "structures": "The learned potential OrbMol-v2, with a cheap continuum and corrections from DFT, searched the number of bound waters, the donors, the protons' places, the shape and the conformation. The lowest forms were then relaxed in B3LYP-D4 by PySCF, in C-PCM water with SMD's radii, with def2-SVP on H to F, def2-TZVP on heavier atoms (less the main groups' f functions), and diffuse functions on N, chalcogens and halogens. They were ranked by their free energy in ωB97M-V, the main method, less 8 kJ/mol for each bound water, which is our estimate of its gain from outer waters. The lowest was given outer waters, as were any close second and any likely form with one or two more bound waters, which may last only among outer ones. The lowest of those was then taken, by that method and the potential's vibrations, or by DFT's own where those were in doubt. It's used in every method. The model with no outer waters uses the form from which that cluster was begun, which needn't be its own lowest. Except under its clusters, a species is described below as it is with no outer waters.", "outer_waters": "The learned potential searched about 250 arrangements of the outer waters on that form, and B3LYP-D4 relaxed the whole of the likeliest cluster in which the solute keeps its protons and ligands. Its vibrations are from one-sided differences of DFT's forces, less the potential's estimate of their anharmonic error. A solute X has the chemical potential of X(H₂O)₁₂, less that of (H₂O)₁₂ at a twelfth of the liquid's concentration. One minimum so stands for the liquid's many arrangements. Bound waters may come off as it relaxes, which leaves more than 12 outer ones, and those further ones are subtracted at water's own chemical potential. The solute's conformation isn't searched again among the waters, so it may keep an inner hydrogen bond that they would really open. A free ligand, or an ion with only water's ligands, usually has the mean of two or three independent searches. Any CCSD(T) value with outer waters is ωB97M-V's, plus what CCSD(T) changes in the reaction without them, in which each proton is for this counted as H₃O⁺ less H₂O. There is none if a species has another form among the waters.", "free_energies": "All methods share the terms for nuclear motion: a rigid rotor with B3LYP-D4's unscaled harmonic vibrations, from differences of its forces, with Grimme's free-rotor entropy for modes under about 100 cm⁻¹. Small imaginary wavenumbers, which waters' nearly free turns often give, count as real. The terms include the spin's multiplicity and the symmetry number, which for a complex and its clusters is that of its donors on the nearest ideal polyhedron, halved if it's chiral and its ligand isn't. A linear complex has the whole molecule's, if that is larger. Other forms, conformers and orbital degeneracy aren't counted. Solutes are at 1 mol/L, and water is the pure liquid.", "energies": "Final energies are single points by PySCF, in the def2-TZVPD basis with density fitting, in SMD's continuum of water at 25 °C, with SMD18's radii for Br and I and at least 2 Å for each metal. Elements past Kr have def2's scalar-relativistic core potentials, and there is no other relativity, no spin–orbit coupling and no counterpoise correction. The second continuum is C-PCM, with 1.2 times the van der Waals radii (1.32 Å for H, and at least 2.4 Å for metals) and no surface tensions. The values in a vacuum are on the same structures. There most ions with two or more negative charges don't bind their last electrons, which only the basis holds in.", "water": "With outer waters, a water molecule's chemical potential is the step from (H₂O)₁₂ to (H₂O)₁₃, by the means of about 16 searches of each. Without them, it's that of one molecule in the continuum, at 55.34 mol/L.", "properties": "Charges, spins and Wiberg's bond orders are of ωB97M-V's orbitals in SMD, in intrinsic atomic orbitals that are built on the free atoms' Hartree–Fock orbitals. The frontier levels are that calculation's too, where the lowest empty one is often a diffuse state, and the dipole is about the centre of mass.", "tests": "Of 464 species that were searched again with twice the starts, 13 came out over 14 kJ/mol lower with outer waters, which is 2.5 powers of ten in a constant, and 13 as much higher. The largest fall was 25 kJ/mol. Of 925 searches of outer waters on ions that had several, 1 ended over 25 kJ/mol above their middle one, or the lower of two. Such a stray is left out, but wouldn't be noticed in a complex with a ligand, which nearly always has only one. In 189 reactions with no outer waters, ωB97M-V/def2-QZVPPD was 2.9 kJ/mol from the main method on average (4.2% of their free energies' mean size). In 189 reactions with no outer waters, ωB97M-V by Psi4 was 0.9 kJ/mol from the main method on average (1.3% of their free energies' mean size).", "runs": "The runs below include those on rival forms, whose warnings needn't apply to the forms that are used."}, "results": [{"model": "with 12 outer waters", "equation": "[In(H₂O)₆]³⁺ + C₂H₄O₇P₂⁴⁻ ⇌ [In(C₂H₅O₇P₂)(OH)(H₂O)₃]⁻ + 2 H₂O", "known_error": "Against 553 binding constants that were measured, or follow from measured constants, ωB97M-V's values with 12 outer waters were 2.5 powers of ten off on average (50% of their mean size), with a mean error of +1.8. The other methods' average misses were: PBE0-D3(BJ) 3.3, r²SCAN-D4 2.9, CCSD(T) 2.5 (on 131). Between like-charged cases that differ only in the ion or the ligand, the 2741 changes were off by 67% of their measured mean size, and 92% of the 1754 of a power of ten or more had the right sign. Within one oxidation state, the 2708 changes were off by 67% of their measured mean size, and 92% of the 1736 of a power of ten or more had the right sign. The check of ωB97M-V, whose marks were 2 powers of ten, 50% and 85%, was missed. For the 172 with a ligand that we class, like this one, as binding by two donors, the mean error was +2.3, with a standard deviation of 1.8. For the 6 with this case's charges, the mean error was +11.4, with a standard deviation of 2.8. For the 17 with this ion, the mean error was +0.4, with a standard deviation of 2.4. For the 5 with this ligand, the mean error was +2.5, with a standard deviation of 1.8.", "scatter": "Independent searches of one solute's outer waters scatter by about 6 kJ/mol, which here is a standard deviation of about 1.4 in the value.", "log₁₀ K of binding": {"ωB97M-V": 19.4, "PBE0-D3(BJ)": 21.4, "r²SCAN-D4": 20.1}, "agreement": "The 3 methods agree in sign, and span 2.0, or 10% of ωB97M-V's value. They share the structures and the model of the water, whose errors aren't in that spread."}, {"model": "with no outer waters", "equation": "[In(H₂O)₆]³⁺ + C₂H₄O₇P₂⁴⁻ ⇌ [In(C₂H₅O₇P₂)(OH)(H₂O)₃]⁻ + 2 H₂O", "known_error": "Against 553 binding constants that were measured, or follow from measured constants, ωB97M-V's values with no outer waters were 9.3 powers of ten off on average (185% of their mean size), with a mean error of +9.3. The other methods' average misses were: PBE0-D3(BJ) 10.0, r²SCAN-D4 10.1, LC-ωPBE-D3(BJ) 10.4, CCSD(T) 9.1 (on 188). Between like-charged cases that differ only in the ion or the ligand, the 2741 changes were off by 121% of their measured mean size, and 93% of the 1754 of a power of ten or more had the right sign. Within one oxidation state, the 2708 changes were off by 120% of their measured mean size, and 93% of the 1736 of a power of ten or more had the right sign. The check of ωB97M-V, whose marks were 2 powers of ten, 50% and 85%, was missed. For the 172 with a ligand that we class, like this one, as binding by two donors, the mean error was +9.8, with a standard deviation of 4.6. For the 6 with this case's charges, the mean error was +37.6, with a standard deviation of 11.6. For the 17 with this ion, the mean error was +11.2, with a standard deviation of 5.1. For the 5 with this ligand, the mean error was +17.5, with a standard deviation of 4.3.", "log₁₀ K of binding": {"ωB97M-V": 47.3, "PBE0-D3(BJ)": 49.7, "r²SCAN-D4": 49.2, "LC-ωPBE-D3(BJ)": 48.3}, "agreement": "The 4 methods agree in sign, and span 2.4, or 5% of ωB97M-V's value. They share the structures and the model of the water, whose errors aren't in that spread.", "in_another_continuum": {"ωB97M-V in C-PCM": 79.1}}], "free_energy's_parts_kJ_per_mol": {"ωB97M-V energy in a vacuum": -4910.8, "ωB97M-V SMD solvation": 4650.8, "B3LYP-D4 nuclear motion, with spin and symmetry": -10.2, "total with no outer waters": -270.2, "ωB97M-V change to the model with outer waters": 159.2, "total with 12 outer waters": -111.0}, "species": [{"species": "[In(H₂O)₆]³⁺", "spin": "singlet", "coordination_number": 6, "shape": "octahedral", "bonds_to_the_centre": [{"donor": "H₂O", "B3LYP-D4_lengths_Å": [2.191, 2.192, 2.193, 2.193, 2.197, 2.199], "ωB97M-V_bond_orders": [0.33, 0.33, 0.33, 0.33, 0.33, 0.33]}], "ωB97M-V_charges_e": {"In": 1.79, "H₂O, on average": 0.2}, "most_positive_proton": {"on": "O", "ωB97M-V_charge_e": 0.451, "B3LYP-D4_bond_length_Å": 0.974}, "ωB97M-V_levels_eV": {"highest filled": -13.05, "lowest empty": -0.287}, "ωB97M-V_dipole_D": 6.04, "ωB97M-V_SMD_solvation_energy_kJ_per_mol": -1974.4, "B3LYP-D4_zero_point_energy_kJ_per_mol": 389.9, "symmetry_number": 24, "searched": {"relaxations by the learned potential": 264, "constitutions ranked by DFT": 9, "forms that DFT began to relax": 6}, "other_forms": [{"form": "[In(H₂O)₇]³⁺", "spin": "singlet", "shape": "capped trigonal prismatic", "donors": {"H₂O": 7}, "free_energy_above_it_with_no_outer_waters_kJ_per_mol": {"ωB97M-V": 15.3, "PBE0-D3(BJ)": 21.7, "r²SCAN-D4": 11.4, "LC-ωPBE-D3(BJ)": 23.9}}, {"form": "[In(H₂O)₈]³⁺", "spin": "singlet", "shape": "square antiprismatic", "donors": {"H₂O": 8}, "free_energy_above_it_with_no_outer_waters_kJ_per_mol": {"ωB97M-V": 23.5, "PBE0-D3(BJ)": 35.5, "r²SCAN-D4": 18.6, "LC-ωPBE-D3(BJ)": 40.1}}], "forms_compared_with_outer_waters": {"about": "Each is from its own search, and as DFT left it. Their free energies are by ωB97M-V and the learned potential's vibrations, and are unsure by about 10 kJ/mol. ", "forms": [{"form": "[In(H₂O)₆]³⁺", "spin": "singlet", "shape": "octahedral", "donors": {"H₂O": 6}, "free_energy_kJ_per_mol": 0}, {"form": "[In(H₂O)₈]³⁺", "spin": "singlet", "shape": "dodecahedral", "donors": {"H₂O": 8}}]}, "its_clusters_with_outer_waters": [{"hydrogen_bonds_given_to_the_outer_waters": 12, "hydrogen_bonds_taken_from_them": 3, "ωB97M-V_charge_on_them_e": 0.91, "B3LYP-D4_bonds_to_the_centre_Å": {"H₂O": [2.196, 2.199, 2.2, 2.203, 2.204, 2.215]}, "ωB97M-V_chemical_potential_less_that_with_no_outer_waters_kJ_per_mol": -68.6}, {"hydrogen_bonds_given_to_the_outer_waters": 12, "hydrogen_bonds_taken_from_them": 2, "ωB97M-V_charge_on_them_e": 0.98, "B3LYP-D4_bonds_to_the_centre_Å": {"H₂O": [2.168, 2.185, 2.198, 2.198, 2.219, 2.233]}, "ωB97M-V_chemical_potential_less_that_with_no_outer_waters_kJ_per_mol": -74.7}]}, {"species": "C₂H₄O₇P₂⁴⁻", "spin": "singlet", "the_ligands'_movable_protons_are_on": {"alcohol O": 1}, "most_positive_proton": {"on": "O", "ωB97M-V_charge_e": 0.375, "B3LYP-D4_bond_length_Å": 0.977}, "ωB97M-V_most_negative_donor's_charge_e": -1.23, "ωB97M-V_levels_eV": {"highest filled": -8.536, "lowest empty": 1.24}, "ωB97M-V_dipole_D": 9.44, "ωB97M-V_SMD_solvation_energy_kJ_per_mol": -3119.6, "B3LYP-D4_zero_point_energy_kJ_per_mol": 216.3, "symmetry_number": 1, "searched": {"relaxations by the learned potential": 264, "constitutions ranked by DFT": 2, "forms that DFT began to relax": 5}, "its_clusters_with_outer_waters": [{"hydrogen_bonds_given_to_the_outer_waters": 0, "hydrogen_bonds_taken_from_them": 15, "ωB97M-V_charge_on_them_e": -1.2, "ωB97M-V_chemical_potential_less_that_with_no_outer_waters_kJ_per_mol": -110.8}, {"hydrogen_bonds_given_to_the_outer_waters": 0, "hydrogen_bonds_taken_from_them": 14, "ωB97M-V_charge_on_them_e": -1.15, "ωB97M-V_chemical_potential_less_that_with_no_outer_waters_kJ_per_mol": -105.7}, {"hydrogen_bonds_given_to_the_outer_waters": 0, "hydrogen_bonds_taken_from_them": 15, "ωB97M-V_charge_on_them_e": -1.21, "ωB97M-V_chemical_potential_less_that_with_no_outer_waters_kJ_per_mol": -111.9}]}, {"species": "[In(C₂H₅O₇P₂)(OH)(H₂O)₃]⁻", "spin": "singlet", "coordination_number": 6, "shape": "octahedral", "opposite_each_other": ["H₂O and H₂O", "H₂O and phosphoryl O of C₂H₅O₇P₂", "OH and phosphoryl O of C₂H₅O₇P₂"], "bonds_to_the_centre": [{"donor": "phosphoryl O of C₂H₅O₇P₂", "B3LYP-D4_lengths_Å": [2.137, 2.201], "ωB97M-V_bond_orders": [0.4, 0.35]}, {"donor": "OH", "B3LYP-D4_lengths_Å": [2.06], "ωB97M-V_bond_orders": [0.59]}, {"donor": "H₂O", "B3LYP-D4_lengths_Å": [2.255, 2.284, 2.29], "ωB97M-V_bond_orders": [0.29, 0.26, 0.27]}], "ωB97M-V_charges_e": {"In": 1.56, "C₂H₅O₇P₂": -2.23, "H₂O, on average": 0.1, "OH": -0.62}, "the_ligands'_movable_protons_are_on": {"alcohol O": 1, "phosphoryl O": 1}, "most_positive_proton": {"on": "O", "ωB97M-V_charge_e": 0.437, "B3LYP-D4_bond_length_Å": 0.972}, "ωB97M-V_levels_eV": {"highest filled": -9.473, "lowest empty": 0.328}, "ωB97M-V_dipole_D": 14.38, "ωB97M-V_SMD_solvation_energy_kJ_per_mol": -381.7, "B3LYP-D4_zero_point_energy_kJ_per_mol": 479.8, "symmetry_number": 1, "searched": {"relaxations by the learned potential": 924, "constitutions ranked by DFT": 96, "forms that DFT began to relax": 15}, "other_forms": [{"form": "[In(C₂H₅O₇P₂)(OH)(H₂O)₂]⁻", "spin": "singlet", "shape": "octahedral", "donors": {"phosphoryl O of C₂H₅O₇P₂": 3, "H₂O": 2, "OH": 1}, "the_ligands'_movable_protons_are_on": {"phosphoryl O": 1, "alcohol O": 1}, "free_energy_above_it_with_no_outer_waters_kJ_per_mol": {"ωB97M-V": 17.8, "PBE0-D3(BJ)": 21.1, "r²SCAN-D4": 25.8, "LC-ωPBE-D3(BJ)": 16.2}}, {"form": "[In(C₂H₆O₇P₂)(OH)₂(H₂O)₃]⁻", "spin": "singlet", "shape": "pentagonal bipyramidal", "donors": {"phosphoryl O of C₂H₆O₇P₂": 2, "OH": 2, "H₂O": 3}, "the_ligands'_movable_protons_are_on": {"phosphoryl O": 2, "alcohol O": 1}, "free_energy_above_it_with_no_outer_waters_kJ_per_mol": {"ωB97M-V": 35.3, "PBE0-D3(BJ)": 39.5, "r²SCAN-D4": 30.0, "LC-ωPBE-D3(BJ)": 42.3}}], "B3LYP-D4_harmonic_wavenumbers_cm⁻¹": "8 38 52 64 72 104 108 112 120 125 140 145 160 191 203 212 226 238 238 261 271 287 299 302 312 328 338 344 409 418 444 454 462 464 480 501 508 514 544 557 577 612 629 654 769 788 841 912 940 953 978 996 1021 1034 1081 1106 1126 1144 1157 1341 1383 1434 1443 1576 1594 1596 2769 3040 3123 3146 3156 3594 3733 3737 3784 3789 3802 3812", "B3LYP-D4_atoms_Å": "In 0.000 0.000 0.000; O 0.388 1.501 -1.472; P 1.144 2.844 -1.234; O 1.026 3.756 -2.424; O 0.733 3.454 0.114; C 2.953 2.398 -0.952; C 3.836 2.729 -2.152; O 3.415 3.149 0.189; P 3.136 0.620 -0.499; O 2.104 0.280 0.582; O 3.138 -0.291 -1.692; O 4.595 0.530 0.170; H 3.787 3.808 -2.361; H 3.502 2.186 -3.046; H 4.884 2.458 -1.950; O 0.725 -1.413 -1.649; O -0.584 -1.489 1.298; O -0.653 1.685 1.348; O -2.108 -0.009 -0.880; H 2.610 3.431 0.669; H 4.722 1.158 0.902; H 1.675 -1.132 -1.793; H 0.759 -2.336 -1.347; H 0.198 -1.991 1.570; H -0.366 1.560 2.266; H -0.128 2.479 0.979; H -2.510 -0.892 -0.938; H -2.147 0.359 -1.779", "its_clusters_with_outer_waters": [{"hydrogen_bonds_given_to_the_outer_waters": 5, "hydrogen_bonds_taken_from_them": 8, "ωB97M-V_charge_on_them_e": -0.12, "B3LYP-D4_bonds_to_the_centre_Å": {"phosphoryl O of C₂H₅O₇P₂": [2.146, 2.212], "OH": [2.106], "H₂O": [2.203, 2.247, 2.27]}, "ωB97M-V_chemical_potential_less_that_with_no_outer_waters_kJ_per_mol": -40.0}], "the_first_cluster's_B3LYP-D4_atoms_Å": "In 0.000 0.000 0.000; O 0.537 1.611 -1.312; P 1.122 2.987 -0.914; O 1.176 3.905 -2.116; O 0.389 3.563 0.307; C 2.860 2.701 -0.241; C 3.941 3.313 -1.128; O 2.915 3.319 1.065; P 3.156 0.893 -0.007; O 2.003 0.366 0.866; O 3.349 0.177 -1.309; O 4.501 0.768 0.834; H 3.771 4.394 -1.233; H 3.931 2.859 -2.128; H 4.935 3.154 -0.682; O 1.153 -1.420 -1.345; O -0.636 -1.548 1.279; O -0.834 1.522 1.428; O -1.753 -0.299 -1.301; H 1.992 3.567 1.284; H 4.481 1.162 1.752; H 2.018 -0.954 -1.490; H 1.365 -2.195 -0.756; H -0.513 -1.263 2.198; H -0.552 1.324 2.369; H -0.416 2.389 1.148; H -2.492 -0.685 -0.774; H -2.102 0.516 -1.791; O -2.700 1.762 -2.600; H -2.014 2.324 -3.035; H -3.124 2.334 -1.910; O -3.602 1.276 1.405; H -3.675 0.332 1.153; H -2.631 1.416 1.465; O 4.195 2.048 3.167; H 4.963 2.507 3.539; H 3.732 2.705 2.599; O 2.364 -0.147 3.440; H 2.209 0.033 2.475; H 3.044 0.516 3.669; O -3.867 3.196 -0.591; H -3.843 2.507 0.115; H -3.179 3.852 -0.330; O -1.853 5.015 0.009; H -1.028 4.477 0.156; H -1.988 5.510 0.831; O 3.370 -2.577 2.457; H 3.475 -3.242 3.154; H 3.067 -1.764 2.922; O -0.159 0.819 3.899; H -0.156 1.534 4.553; H 0.775 0.491 3.859; O 1.359 -3.282 0.619; H 0.589 -2.764 0.971; H 2.094 -3.063 1.237; O -0.252 6.281 -2.000; H -0.916 6.016 -1.332; H 0.315 5.479 -2.064; O -0.807 3.311 -3.898; H -1.206 4.164 -4.126; H -0.075 3.537 -3.269; O -3.241 -1.434 0.682; H -3.701 -2.286 0.664; H -2.314 -1.610 1.014"}], "run_times": ["a search by a learned potential (OrbMol-v2, with a cheap continuum), with single points by B3LYP-D4 in C-PCM water in PySCF, 2 runs (3 to 25 atoms): 18 to 179 s each on 8 vCPUs (AMD EPYC).", "relaxation of the likeliest forms by B3LYP-D4 in C-PCM water, in PySCF, 3 runs (15 to 25 atoms): 99 to 591 s each on 8 vCPUs (AMD EPYC, Intel Xeon).", "a search by a learned potential (OrbMol-v2, with a cheap continuum), with single points and forces by B3LYP-D4 in C-PCM water in PySCF (25 atoms): 411 s on 8 vCPUs (AMD EPYC).", "relaxation of the likeliest forms by B3LYP-D4 in C-PCM water, in PySCF (3 atoms): 17 s on 4 vCPUs (AMD EPYC).", "vibrations by B3LYP-D4 in C-PCM water, in PySCF (3 atoms): 5 s on 4 vCPUs (AMD EPYC).", "def2-TZVPD single points in PySCF, in four functionals in SMD water, and in ωB97M-V also in C-PCM and a vacuum, 7 runs (3 to 25 atoms): 11 to 590 s each on 4 vCPUs (AMD EPYC, Intel Xeon).", "vibrations by B3LYP-D4 in C-PCM water, in PySCF, 5 runs (15 to 25 atoms): 218 to 1,147 s each on 16 vCPUs (AMD EPYC, Intel Xeon).", "a search of outer waters by a learned potential (OrbMol-v2, with a cheap continuum), 8 runs (51 to 64 atoms): 739 to 1,278 s each on 32 vCPUs (AMD EPYC, Intel Xeon).", "relaxation with outer waters by B3LYP-D4 in C-PCM water, in PySCF, 7 runs (51 to 61 atoms): 725 to 1,481 s each on 16 vCPUs (AMD EPYC, Intel Xeon).", "def2-TZVPD single points in PySCF, in three functionals in SMD water, 2 runs (55 atoms): 1,072 to 1,727 s each on 16 vCPUs (AMD EPYC).", "def2-TZVPD single points in PySCF, in three functionals in SMD water, 5 runs (51 to 61 atoms): 578 to 1,000 s each on 32 vCPUs (AMD EPYC, Intel Xeon).", "vibrations with outer waters by B3LYP-D4 in C-PCM water, in PySCF, 15 runs (51 to 64 atoms): 1,533 to 3,130 s each on 32 vCPUs (AMD EPYC, Intel Xeon).", "a search by a learned potential (OrbMol-v2, with a cheap continuum), with single points by B3LYP-D4 in C-PCM water in PySCF, 2 runs (15 to 31 atoms): 89 to 711 s each on 16 vCPUs (AMD EPYC, Intel Xeon).", "relaxation of the likeliest forms by B3LYP-D4 in C-PCM water, in PySCF, 2 runs (28 to 31 atoms): 1,218 to 1,517 s each on 16 vCPUs (AMD EPYC).", "a search by a learned potential (OrbMol-v2, with a cheap continuum), with single points and forces by B3LYP-D4 in C-PCM water in PySCF, 2 runs (31 to 34 atoms): 888 to 1,083 s each on 16 vCPUs (AMD EPYC).", "def2-TZVPD single points in PySCF, in four functionals in SMD water, and in ωB97M-V also in C-PCM and a vacuum, 8 runs (25 to 31 atoms): 742 to 1,417 s each on 8 vCPUs (AMD EPYC, Intel Xeon).", "vibrations by B3LYP-D4 in C-PCM water, in PySCF, 2 runs (28 to 31 atoms): 876 to 1,249 s each on 32 vCPUs (AMD EPYC).", "a search for forms with more bound waters by a learned potential (OrbMol-v2, with a cheap continuum), with single points by B3LYP-D4 in C-PCM water in PySCF (31 atoms): 115 s on 8 vCPUs (Intel Xeon).", "relaxation with outer waters by B3LYP-D4 in C-PCM water, in PySCF (64 atoms): 1,432 s on 32 vCPUs (AMD EPYC).", "def2-TZVPD single points in PySCF, in three functionals in SMD water (64 atoms): 1,093 s on 60 vCPUs (Intel Xeon)."]}